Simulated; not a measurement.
{"material": "ZnTe/Al₀.₆₈₇₅Ga₀.₃₁₂₅Sb on GaSb(110)", "family": "junctions between semiconductors of different families", "design": {"substrate": "GaSb", "face": "110", "first": "ZnTe", "second": "Al0.6875Ga0.3125Sb"}, "junction": "ZnTe/Al₀.₆₈₇₅Ga₀.₃₁₂₅Sb on GaSb(110)", "substrate": "GaSb", "face": "110", "method": "VASP. Each layer is strained to the substrate's lattice and relaxed in r²SCAN+rVV10. Its band edges are HSE06's, plus the shift that spin–orbit coupling gives the valence edge in r²SCAN. A superlattice of the two, relaxed in r²SCAN, lines them up. An alloy's conduction edge is the centre of its lowest unfolded valley. Its valence edge comes from the centre of its cell's three top levels, split again by the standard three-band formula, with its parents' calculated splitting under this strain and the cell's own strength of spin–orbit coupling.", "check_against_measurements": {"summary": "Against 14 measured junctions between families, the barrier for holes missed by 0.38 eV on average and by up to 0.75. Ten have germanium or its tin alloy as one side, six of them from one laboratory, and all ten steps came out too large in size. Only two join a III–V to a II–VI, and both came out about 0.2 eV too small. The other two, with silicon and copper chloride, came out 0.6 eV too small, and silicon-rich layers were left out of these rules after that was seen. Ten were measured on (001), where the offset depends on the interface's make-up, and all were calculated on (110). Barriers for electrons missed by 0.34 on average, their changes were no better than predicting none, and the gaps weren't scored.", "properties": {"barrier for holes": {"bar": "missed, with values 0.38 eV off on average against a bar of 0.34, though its error in a change is 0.17 where predicting no change has 0.49", "least_change_taken_as_resolved": "0.65 eV"}}, "failed": {"barrier for electrons": "an error in a change of 0.34 eV, against a bar of 0.17 and 0.33 for predicting no change"}}, "limits": "The atoms are at rest and the interfaces abrupt. Each layer is taken as coherent and uniform, whether or not it could be grown so. This method's gaps are mostly too small, by up to about 0.3 eV in cubic III–V compounds, 0.5 in cubic II–VI ones and 0.9 in ZnO, so it can close a narrow gap that is really open. Real interfaces between families mix and dope each other, which is left out. Against the centre of the top levels in cells of 256 atoms, in r²SCAN without spin–orbit coupling, an alloy's valence edge was mostly within 0.04 eV, but up to 0.12 too low in alloys of very unlike anions, whose highest, partly localised level lay up to 0.18 above it. The small cell also mixes the valleys, so the conduction edge can lie 0.3 eV above the cell's lowest level, and is then uncertain by about 0.1.", "definition": "A barrier is the step in energy that a carrier meets in passing from the first layer into the second, as the mean of the superlattice's two interfaces. For electrons it is the second layer's conduction edge less the first's, and for holes the first layer's valence edge less the second's.", "barriers_eV": {"HSE06": {"electrons": -0.065, "holes": -0.633}, "HSE06 with spin–orbit coupling": {"electrons": -0.065, "holes": -0.568}}, "alignment_as_calculated": "of type I, with both carriers in the second layer, though its smaller barrier is near enough to zero for the method's error to change the type", "first_layer": {"material": "ZnTe", "cell": "four atoms", "unstrained_a_by_Vegards_law_A": 6.087, "mean_strain_in_plane_percent": 0.36, "strain_along_growth_axis_percent": -0.27, "mean_tensile_stress_in_plane_GPa": 0.4, "mean_bond_lengths_A": {"Zn–Te": 2.64}, "band_gap_eV": {"HSE06": 2.219, "HSE06 with spin–orbit coupling": 1.953}, "HSE06_valleys_above_conduction_edge_eV": {"Γ": [0.0], "L": [0.4, 0.4, 0.45, 0.45], "Δ": [0.72, 0.72, 0.74], "X": [0.8, 0.8, 0.8]}, "r2SCAN_splitting_of_top_two_valence_bands_eV": 0.023, "structure_before_relaxing": {"cell_A": [[4.32, 0.0, 0.0], [0.0, 6.109, 0.0], [0.0, 0.0, 4.295]], "symbols": ["Zn", "Te", "Zn", "Te"], "positions_A": [[0.0, 0.0, 1.074], [0.0, 1.527, 3.221], [2.16, 3.054, 3.221], [2.16, 4.582, 1.074]]}, "structure_after_relaxing": {"cell_A": [[4.32, 0.0, 0.0], [0.0, 6.109, 0.0], [0.0, 0.0, 4.293]], "symbols": ["Zn", "Te", "Zn", "Te"], "positions_A": [[0.0, -0.002, 1.073], [-0.0, 1.529, 3.219], [2.16, 3.053, 3.219], [2.16, 4.583, 1.073]]}}, "second_layer": {"material": "Al0.6875Ga0.3125Sb", "cell": "one special quasirandom structure of 32 atoms", "unstrained_a_by_Vegards_law_A": 6.147, "mean_strain_in_plane_percent": -0.62, "strain_along_growth_axis_percent": 0.42, "mean_tensile_stress_in_plane_GPa": -0.8, "mean_bond_lengths_A": {"Al–Sb": 2.659, "Ga–Sb": 2.646}, "band_gap_eV": {"HSE06": 1.521, "HSE06 with spin–orbit coupling": 1.32}, "HSE06_valleys_above_conduction_edge_eV": {"L": [0.09, 0.1, 0.0, 0.0], "Δ": [0.05, 0.05, 0.01], "X": [0.12, 0.12, 0.06], "Γ": [0.23]}, "splitting_of_top_two_valence_bands_from_its_parents_under_this_strain_eV": 0.052, "small_cells_own_highest_level_above_the_valence_edge_eV": -0.002, "structure_before_relaxing": {"cell_A": [[8.639, 0.0, 0.0], [0.0, 12.218, 0.0], [0.0, 0.0, 8.726]], "symbols": ["Al", "Sb", "Al", "Sb", "Ga", "Sb", "Al", "Sb", "Al", "Sb", "Al", "Sb", "Al", "Sb", "Ga", "Sb", "Al", "Sb", "Al", "Sb", "Al", "Sb", "Al", "Sb", "Al", "Sb", "Ga", "Sb", "Ga", "Sb", "Ga", "Sb"], "positions_A": [[0.0, 0.0, 1.091], [0.0, 1.527, 3.272], [2.16, 3.054, 3.272], [2.16, 4.582, 1.091], [0.0, 0.0, 5.453], [0.0, 1.527, 7.635], [2.16, 3.054, 7.635], [2.16, 4.582, 5.453], [0.0, 6.109, 1.091], [0.0, 7.636, 3.272], [2.16, 9.164, 3.272], [2.16, 10.691, 1.091], [0.0, 6.109, 5.453], [0.0, 7.636, 7.635], [2.16, 9.164, 7.635], [2.16, 10.691, 5.453], [4.32, 0.0, 1.091], [4.32, 1.527, 3.272], [6.48, 3.054, 3.272], [6.48, 4.582, 1.091], [4.32, 0.0, 5.453], [4.32, 1.527, 7.635], [6.48, 3.054, 7.635], [6.48, 4.582, 5.453], [4.32, 6.109, 1.091], [4.32, 7.636, 3.272], [6.48, 9.164, 3.272], [6.48, 10.691, 1.091], [4.32, 6.109, 5.453], [4.32, 7.636, 7.635], [6.48, 9.164, 7.635], [6.48, 10.691, 5.453]]}, "structure_after_relaxing": {"cell_A": [[8.639, 0.0, 0.0], [0.0, 12.218, 0.0], [0.0, 0.0, 8.73]], "symbols": ["Al", "Sb", "Al", "Sb", "Ga", "Sb", "Al", "Sb", "Al", "Sb", "Al", "Sb", "Al", "Sb", "Ga", "Sb", "Al", "Sb", "Al", "Sb", "Al", "Sb", "Al", "Sb", "Al", "Sb", "Ga", "Sb", "Ga", "Sb", "Ga", "Sb"], "positions_A": [[-0.001, -0.006, 1.088], [0.0, 1.511, 3.285], [2.161, 3.059, 3.279], [2.158, 4.579, 1.091], [-0.002, -0.009, 5.459], [-0.002, 1.515, 7.627], [2.161, 3.06, 7.633], [2.168, 4.593, 5.456], [-0.003, 6.123, 1.09], [-0.009, 7.639, 3.273], [2.158, 9.169, 3.278], [2.162, 10.675, 1.082], [-0.003, 6.127, 5.457], [-0.0, 7.646, 7.639], [2.159, 9.168, 7.634], [2.153, 10.686, 5.465], [4.321, -0.006, 1.088], [4.32, 1.515, 3.273], [6.479, 3.058, 3.279], [6.482, 4.575, 1.089], [4.32, -0.001, 5.46], [4.322, 1.52, 7.639], [6.479, 3.059, 7.633], [6.472, 4.589, 5.458], [4.323, 6.12, 1.091], [4.327, 7.636, 3.284], [6.48, 9.168, 3.278], [6.478, 10.668, 1.091], [4.323, 6.127, 5.459], [4.321, 7.643, 7.629], [6.481, 9.168, 7.634], [6.486, 10.679, 5.456]]}}, "superlattice_before_relaxing": {"cell_A": [[8.639, 0.0, 0.0], [0.0, 12.218, 0.0], [0.0, 0.0, 34.63]], "symbols": ["Zn", "Te", "Zn", "Te", "Zn", "Te", "Zn", "Te", "Zn", "Te", "Zn", "Te", "Zn", "Te", "Zn", "Te", "Zn", "Te", "Zn", "Te", "Zn", "Te", "Zn", "Te", "Zn", "Te", "Zn", "Te", "Zn", "Te", "Zn", "Te", "Zn", "Te", "Zn", "Te", "Zn", "Te", "Zn", "Te", "Zn", "Te", "Zn", "Te", "Zn", "Te", "Zn", "Te", "Zn", "Te", "Zn", "Te", "Zn", "Te", "Zn", "Te", "Zn", "Te", "Zn", "Te", "Zn", "Te", "Zn", "Te", "Al", "Sb", "Al", "Sb", "Ga", "Sb", "Al", "Sb", "Al", "Sb", "Al", "Sb", "Al", "Sb", "Ga", "Sb", "Al", "Sb", "Al", "Sb", "Al", "Sb", "Al", "Sb", "Al", "Sb", "Ga", "Sb", "Ga", "Sb", "Ga", "Sb", "Al", "Sb", "Al", "Sb", "Ga", "Sb", "Al", "Sb", "Al", "Sb", "Al", "Sb", "Al", "Sb", "Ga", "Sb", "Al", "Sb", "Al", "Sb", "Al", "Sb", "Al", "Sb", "Al", "Sb", "Ga", "Sb", "Ga", "Sb", "Ga", "Sb"], "positions_A": [[0.0, 12.216, 1.073], [0.0, 1.529, 3.219], [2.16, 3.053, 3.219], [2.16, 4.583, 1.073], [0.0, 12.216, 5.366], [0.0, 1.529, 7.512], [2.16, 3.053, 7.512], [2.16, 4.583, 5.366], [0.0, 12.216, 9.658], [0.0, 1.529, 11.804], [2.16, 3.053, 11.804], [2.16, 4.583, 9.658], [0.0, 12.216, 13.951], [0.0, 1.529, 16.097], [2.16, 3.053, 16.097], [2.16, 4.583, 13.951], [0.0, 6.107, 1.073], [0.0, 7.638, 3.219], [2.16, 9.162, 3.219], [2.16, 10.692, 1.073], [0.0, 6.107, 5.366], [0.0, 7.638, 7.512], [2.16, 9.162, 7.512], [2.16, 10.692, 5.366], [0.0, 6.107, 9.658], [0.0, 7.638, 11.804], [2.16, 9.162, 11.804], [2.16, 10.692, 9.658], [0.0, 6.107, 13.951], [0.0, 7.638, 16.097], [2.16, 9.162, 16.097], [2.16, 10.692, 13.951], [4.32, 12.216, 1.073], [4.32, 1.529, 3.219], [6.48, 3.053, 3.219], [6.48, 4.583, 1.073], [4.32, 12.216, 5.366], [4.32, 1.529, 7.512], [6.48, 3.053, 7.512], [6.48, 4.583, 5.366], [4.32, 12.216, 9.658], [4.32, 1.529, 11.804], [6.48, 3.053, 11.804], [6.48, 4.583, 9.658], [4.32, 12.216, 13.951], [4.32, 1.529, 16.097], [6.48, 3.053, 16.097], [6.48, 4.583, 13.951], [4.32, 6.107, 1.073], [4.32, 7.638, 3.219], [6.48, 9.162, 3.219], [6.48, 10.692, 1.073], [4.32, 6.107, 5.366], [4.32, 7.638, 7.512], [6.48, 9.162, 7.512], [6.48, 10.692, 5.366], [4.32, 6.107, 9.658], [4.32, 7.638, 11.804], [6.48, 9.162, 11.804], [6.48, 10.692, 9.658], [4.32, 6.107, 13.951], [4.32, 7.638, 16.097], [6.48, 9.162, 16.097], [6.48, 10.692, 13.951], [8.638, 12.212, 18.258], [0.0, 1.511, 20.455], [2.161, 3.059, 20.449], [2.158, 4.579, 18.261], [8.637, 12.209, 22.629], [8.638, 1.515, 24.797], [2.161, 3.06, 24.803], [2.168, 4.593, 22.626], [8.636, 6.123, 18.26], [8.631, 7.639, 20.443], [2.158, 9.169, 20.448], [2.162, 10.675, 18.252], [8.636, 6.127, 22.627], [8.639, 7.646, 24.809], [2.159, 9.168, 24.804], [2.153, 10.686, 22.636], [4.321, 12.212, 18.258], [4.32, 1.515, 20.443], [6.479, 3.058, 20.449], [6.482, 4.575, 18.259], [4.32, 12.217, 22.63], [4.322, 1.52, 24.809], [6.479, 3.059, 24.803], [6.472, 4.589, 22.628], [4.323, 6.12, 18.261], [4.327, 7.636, 20.454], [6.48, 9.168, 20.448], [6.478, 10.668, 18.261], [4.323, 6.127, 22.629], [4.321, 7.643, 24.799], [6.481, 9.168, 24.804], [6.486, 10.679, 22.626], [8.638, 12.212, 26.988], [0.0, 1.511, 29.185], [2.161, 3.059, 29.179], [2.158, 4.579, 26.991], [8.637, 12.209, 31.359], [8.638, 1.515, 33.527], [2.161, 3.06, 33.533], [2.168, 4.593, 31.356], [8.636, 6.123, 26.99], [8.631, 7.639, 29.173], [2.158, 9.169, 29.178], [2.162, 10.675, 26.982], [8.636, 6.127, 31.357], [8.639, 7.646, 33.539], [2.159, 9.168, 33.533], [2.153, 10.686, 31.365], [4.321, 12.212, 26.988], [4.32, 1.515, 29.173], [6.479, 3.058, 29.179], [6.482, 4.575, 26.989], [4.32, 12.217, 31.359], [4.322, 1.52, 33.539], [6.479, 3.059, 33.533], [6.472, 4.589, 31.358], [4.323, 6.12, 26.991], [4.327, 7.636, 29.184], [6.48, 9.168, 29.178], [6.478, 10.668, 26.991], [4.323, 6.127, 31.358], [4.321, 7.643, 33.529], [6.481, 9.168, 33.534], [6.486, 10.679, 31.356]]}, "superlattice_after_relaxing": {"cell_A": [[8.639, 0.0, 0.0], [0.0, 12.218, 0.0], [0.0, 0.0, 34.63]], "symbols": ["Zn", "Te", "Zn", "Te", "Zn", "Te", "Zn", "Te", "Zn", "Te", "Zn", "Te", "Zn", "Te", "Zn", "Te", "Zn", "Te", "Zn", "Te", "Zn", "Te", "Zn", "Te", "Zn", "Te", "Zn", "Te", "Zn", "Te", "Zn", "Te", "Zn", "Te", "Zn", "Te", "Zn", "Te", "Zn", "Te", "Zn", "Te", "Zn", "Te", "Zn", "Te", "Zn", "Te", "Zn", "Te", "Zn", "Te", "Zn", "Te", "Zn", "Te", "Zn", "Te", "Zn", "Te", "Zn", "Te", "Zn", "Te", "Al", "Sb", "Al", "Sb", "Ga", "Sb", "Al", "Sb", "Al", "Sb", "Al", "Sb", "Al", "Sb", "Ga", "Sb", "Al", "Sb", "Al", "Sb", "Al", "Sb", "Al", "Sb", "Al", "Sb", "Ga", "Sb", "Ga", "Sb", "Ga", "Sb", "Al", "Sb", "Al", "Sb", "Ga", "Sb", "Al", "Sb", "Al", "Sb", "Al", "Sb", "Al", "Sb", "Ga", "Sb", "Al", "Sb", "Al", "Sb", "Al", "Sb", "Al", "Sb", "Al", "Sb", "Ga", "Sb", "Ga", "Sb", "Ga", "Sb"], "positions_A": [[0.0, 12.205, 0.999], [0.0, 1.448, 3.215], [2.16, 2.964, 3.216], [2.158, 4.552, 1.085], [0.0, 12.147, 5.367], [0.0, 1.462, 7.516], [2.16, 2.985, 7.511], [2.16, 4.513, 5.357], [0.0, 12.149, 9.664], [-0.0, 1.463, 11.813], [2.16, 2.985, 11.8], [2.16, 4.519, 9.656], [0.0, 12.133, 13.949], [-0.001, 1.491, 16.088], [2.16, 3.059, 16.166], [2.16, 4.506, 13.948], [0.001, 6.122, 1.017], [0.0, 7.566, 3.23], [2.16, 9.084, 3.206], [2.161, 10.648, 1.071], [0.0, 6.037, 5.374], [0.0, 7.573, 7.519], [2.16, 9.095, 7.507], [2.16, 10.624, 5.355], [0.0, 6.041, 9.665], [0.0, 7.573, 11.812], [2.16, 9.094, 11.8], [2.16, 10.627, 9.654], [0.001, 6.022, 13.945], [0.0, 7.604, 16.077], [2.16, 9.169, 16.163], [2.16, 10.617, 13.947], [4.32, 12.205, 1.011], [4.32, 1.449, 3.223], [6.48, 2.964, 3.217], [6.482, 4.554, 1.088], [4.32, 12.147, 5.374], [4.32, 1.464, 7.52], [6.48, 2.985, 7.511], [6.48, 4.513, 5.358], [4.32, 12.149, 9.665], [4.32, 1.463, 11.812], [6.48, 2.985, 11.799], [6.48, 4.519, 9.656], [4.32, 12.132, 13.946], [4.321, 1.492, 16.082], [6.48, 3.058, 16.159], [6.48, 4.508, 13.945], [4.319, 6.118, 1.005], [4.32, 7.564, 3.221], [6.479, 9.085, 3.204], [6.479, 10.648, 1.067], [4.32, 6.037, 5.368], [4.32, 7.572, 7.515], [6.479, 9.095, 7.508], [6.479, 10.624, 5.355], [4.32, 6.041, 9.664], [4.32, 7.572, 11.813], [6.48, 9.095, 11.802], [6.48, 10.627, 9.656], [4.32, 6.023, 13.948], [4.32, 7.602, 16.085], [6.479, 9.168, 16.171], [6.48, 10.617, 13.952], [8.638, 12.231, 18.319], [0.0, 1.593, 20.46], [2.161, 3.14, 20.457], [2.159, 4.608, 18.248], [8.638, 12.277, 22.627], [8.638, 1.584, 24.795], [2.16, 3.128, 24.811], [2.166, 4.661, 22.638], [8.636, 6.126, 18.301], [8.632, 7.713, 20.433], [2.158, 9.249, 20.455], [2.161, 10.715, 18.246], [8.637, 6.196, 22.619], [8.64, 7.713, 24.804], [2.159, 9.236, 24.811], [2.154, 10.753, 22.646], [4.322, 12.231, 18.307], [4.32, 1.595, 20.441], [6.479, 3.139, 20.456], [6.481, 4.601, 18.243], [4.32, 12.287, 22.624], [4.322, 1.589, 24.806], [6.479, 3.127, 24.81], [6.473, 4.659, 22.639], [4.323, 6.125, 18.313], [4.326, 7.711, 20.451], [6.479, 9.247, 20.463], [6.479, 10.706, 18.26], [4.322, 6.195, 22.625], [4.32, 7.71, 24.797], [6.481, 9.236, 24.812], [6.484, 10.749, 22.64], [8.639, 12.28, 26.982], [0.0, 1.58, 29.174], [2.161, 3.126, 29.185], [2.157, 4.646, 26.998], [8.637, 12.297, 31.356], [8.639, 1.545, 33.55], [2.161, 3.069, 33.492], [2.167, 4.662, 31.362], [8.637, 6.189, 26.983], [8.633, 7.705, 29.165], [2.158, 9.237, 29.18], [2.162, 10.745, 26.988], [8.636, 6.198, 31.35], [8.64, 7.661, 33.559], [2.159, 9.16, 33.457], [2.153, 10.767, 31.361], [4.321, 12.281, 26.983], [4.319, 1.583, 29.167], [6.479, 3.125, 29.186], [6.483, 4.641, 26.996], [4.32, 12.304, 31.364], [4.321, 1.55, 33.569], [6.478, 3.069, 33.497], [6.472, 4.657, 31.366], [4.323, 6.184, 26.983], [4.326, 7.702, 29.171], [6.48, 9.233, 29.178], [6.478, 10.739, 26.995], [4.322, 6.198, 31.345], [4.32, 7.656, 33.543], [6.481, 9.16, 33.45], [6.485, 10.761, 31.347]]}, "run_times": ["r²SCAN+rVV10 relaxation of a strained layer in VASP, 2 runs (4 to 32 atoms): 107 to 812 s each on 16 vCPUs (AMD EPYC).", "r²SCAN and HSE06 levels of a strained layer in VASP, 2 runs (4 to 32 atoms): 111 to 1,384 s each on 16 vCPUs (AMD EPYC).", "r²SCAN levels of a strained layer, without and with spin–orbit coupling, in VASP, 2 runs (4 to 32 atoms): 85 to 550 s each on 16 vCPUs (AMD EPYC, Intel Xeon).", "r²SCAN relaxation of the superlattice in VASP (128 atoms): 3,192 s on 60 vCPUs (AMD EPYC)."]}